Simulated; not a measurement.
{"formula": "Cs2NiH6", "space_group": "Fm-3m", "property": "band gap", "method": {"name": "HSE06, without phonons or spin–orbit coupling, but for the values that name the coupling", "program": "dft", "known_error": "In our tests on eight compounds of Cr, Fe, Co or Ni without moments, HSE06's gap was always wider than the measured one, by 0.5 to 2.3 eV, about as much as it lay above plain r²SCAN's."}, "structure": {"cell": {"a": 8.78}, "sites": [["Cs", "8c", 0.25, 0.25, 0.25], ["Ni", "4a", 0, 0, 0], ["H", "24e", 0.1708, 0, 0]], "relaxed_in": "r²SCAN", "starting_structure": "a calculated one from the Alexandria database"}, "values": {"band_gap_eV": 4.5, "gap_type": "direct", "valence_top_at": "X", "conduction_bottom_at": "X", "least_direct_gap_eV": 4.5, "band_gap_with_spin_orbit_eV": 4.42}, "ground_state": {"method": "r²SCAN", "program": "dft", "energy_above_hull_meV_per_atom": 0, "band_gap_eV": 3.75, "magnetic_order": "none"}, "notes_on_the_results": {"notes": ["The gap with spin–orbit coupling is HSE06's, less the 0.08 eV that the coupling takes from the gap in r²SCAN on this structure."]}, "run_times": {"this_property": ["HSE06 single point with band energies, 2 runs (9 atoms, 3×3×3 k-mesh): 6 s (bands at 3 k-points) and 9 s (bands at 1 k-point) on 16 vCPUs (Intel Xeon).", "r²SCAN+SOC single point with band energies (9 atoms, 4×4×4 k-mesh, with a search for the band edges over many further k-points): 10 s on 16 vCPUs (Intel Xeon).", "Together these used 6.7 vCPU-minutes.", "Of these, the runs added for a study of the band edges with spin–orbit coupling (methods run: r²SCAN+SOC) used 2.7 vCPU-minutes.", "A calculation may also rest on runs that weren't added for it."]}}